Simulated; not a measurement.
{"formula": "CuZn2InS4", "space_group": "I-42m", "property": "lattice thermal conductivity", "of": {"temperature_K": 300}, "method": {"name": "the phonons' Boltzmann equation with three-phonon, four-phonon and isotope scattering, and wave-like tunnelling between branches, on forces from r²SCAN", "program": "The DFT code, phono3py 4.13 and FourPhonon 1.3, with our own scripts for the force constants", "known_error": "In our test of r²SCAN near 300 K on 44 crystals that are bonded in three dimensions, it lay typically 13% above single crystals' measured values and 50% above polycrystals', and one in ten was off by a factor of 2."}, "notes": ["The crystal is taken as perfectly ordered, and any mixing of its elements on one kind of site, as in a solid solution, would usually lower the conductivity, and greatly if their masses differ widely.", "The conductivity is a mean over directions, for the perfect lattice as it is at 0 K, whether or not that survives to this temperature.", "The force constants were fitted to the forces in 140 randomly displaced supercells, with Born charges found by perturbation theory with r²SCAN.", "The strongest bonds set the cubic forces' share, which says little of a loosely held atom.", "The carriers' medians are weighted by the heat that each mode carries, and that of the free path needn't be the product of the other two. These medians follow whichever modes still carry the heat, so more scattering can raise them.", "Branches are counted from the lowest at each wavevector.", "The phonons' mesh has 1,210 wavevectors, and a listed mode's share of the heat is that of all its equivalent wavevectors together. The modes nearest Γ also stand for the longer waves that the mesh misses, so their shares, and those of the lowest frequencies, depend on the mesh. The four-phonon rates are sampled at random, so the lifetime and share of a mode that is scattered mostly that way can be far off.", "Tunnelling between branches is in the conductivity, and is left out of the shares of the heat and of the medians. Tunnelling isn't calculated again for any figure in grains, with one isotope or without four-phonon scattering.", "The grains' walls are taken to scatter every phonon.", "Wavevectors q are in the reciprocal axes of the conventional cell.", "The remaining notes are on the crystal's structure and ground state.", "r²SCAN puts Cu's and Ag's filled d levels too high, so such a compound's gap is typically 0.6 to 1.1 eV too narrow, and can close."], "structure": {"cell": {"a": 5.454, "c": 10.958}, "sites": [["Cu", "2a", 0, 0, 0], ["Zn", "4d", 0, 0.5, 0.25], ["In", "2b", 0, 0, 0.5], ["S", "8i", 0.2362, 0.2362, 0.1286]], "relaxed_in": "r²SCAN", "starting_structure": "a calculated one from the Materials Project"}, "values": {"conductivity_W_per_m_K": 14, "conductivity_by_axis_W_per_m_K": {"a": 14, "b": 14, "c": 13}, "isotopically_pure_conductivity_W_per_m_K": 14, "conductivity_in_100_nm_grains_W_per_m_K": 5.0, "lattice_thermal_diffusivity_mm2_per_s": 7.3, "isochoric_heat_capacity_MJ_per_m3_K": 1.85, "heat_carriers": {"median_free_path_nm": 240, "median_speed_km_per_s": 2.6, "median_lifetime_ps": 89, "percent_of_heat_capacity_that_carries_half_the_heat": 0.66}, "frequency_below_which_heat_is_carried_cm-1": {"50%": 42, "90%": 75}, "percent_of_heat_by_frequency_cm-1": {"0 to 20": 12, "20 to 40": 32, "40 to 60": 36, "60 to 80": 10, "80 to 100": 4, "100 to 120": 2, "over 120": 3}, "percent_of_heat_by_branch": {"1": 36, "2": 31, "3": 23, "4": 1, "5": 1, "6": 1, "7 to 24": 8}, "modes_that_carry_the_most_heat": [{"branch": 3, "at": "q = (1/11, 0, 0)", "equivalent_wavevectors": 4, "frequency_cm-1": 26, "speed_km_per_s": 4.7, "lifetime_ps": 230, "percent_of_heat": 5.7}, {"branch": 3, "at": "q = (1/11, 0, 1/5)", "equivalent_wavevectors": 8, "frequency_cm-1": 43, "speed_km_per_s": 5.0, "lifetime_ps": 94, "percent_of_heat": 4.7}, {"branch": 1, "at": "q = (1/11, 0, 0)", "equivalent_wavevectors": 4, "frequency_cm-1": 16, "speed_km_per_s": 2.9, "lifetime_ps": 360, "percent_of_heat": 3.2}, {"branch": 3, "at": "q = (1/11, 1/11, 0)", "equivalent_wavevectors": 4, "frequency_cm-1": 40, "speed_km_per_s": 4.9, "lifetime_ps": 120, "percent_of_heat": 2.7}, {"branch": 2, "at": "q = (1/11, 0, 0)", "equivalent_wavevectors": 4, "frequency_cm-1": 17, "speed_km_per_s": 2.9, "lifetime_ps": 280, "percent_of_heat": 2.6}, {"branch": 3, "at": "q = (0, 0, 1/5)", "equivalent_wavevectors": 2, "frequency_cm-1": 30, "speed_km_per_s": 4.8, "lifetime_ps": 180, "percent_of_heat": 2.6}, {"branch": 1, "at": "q = (1/11, 0, 1/5)", "equivalent_wavevectors": 8, "frequency_cm-1": 17, "speed_km_per_s": 2.0, "lifetime_ps": 290, "percent_of_heat": 2.4}, {"branch": 3, "at": "q = (1/11, 1/11, 1/5)", "equivalent_wavevectors": 8, "frequency_cm-1": 55, "speed_km_per_s": 5.1, "lifetime_ps": 47, "percent_of_heat": 2.2}], "heat_capacity_weighted_anharmonic_linewidth_percent_of_frequency": 1.5, "cubic_forces_at_classical_thermal_displacements_percent_of_harmonic": 21, "four_phonon_percent_of_heat_carrying_phonons_scattering": 17, "tunnelling_percent_of_conductivity": 1}, "ground_state": {"method": "r²SCAN", "program": "dft", "energy_above_hull_meV_per_atom": 5, "magnetic_order": "none"}, "notes_on_the_results": {"notes": ["The conductivity would be 21% higher without four-phonon scattering, and 1% lower in the relaxation-time approximation.", "Our own correction for the longest sound waves, which phono3py's mesh samples poorly, gives 14% of the conductivity.", "A separate calculation of its harmonic spectrum, by frozen waves, found no imaginary mode at its own wavevectors."]}, "run_times": {"this_property": ["Drawing of randomly displaced supercells: 1 s on 4 vCPUs (AMD EPYC).", "r²SCAN single point, 70 runs: from 6 s (40 atoms, 9 k-points) to 15 s (32 atoms, 18 k-points) on 16 vCPUs (AMD EPYC), summing to 11 min.", "r²SCAN single point, 74 runs: from 8 s (24 atoms, 9 k-points) to 26 s (32 atoms, 12 k-points) on 4 vCPUs (AMD EPYC), summing to 19 min.", "r²SCAN DFPT permittivity and Born charges with their ground state (8 atoms, 147 k-points, 147-point k-mesh for the density and further k-points of its own for the field's response): 15 s on 16 vCPUs (AMD EPYC).", "phono3py and FourPhonon, phonon Boltzmann transport with three-phonon scattering and randomly sampled four-phonon processes, after a fit of force constants to given forces (8 atoms, 1,210 three-phonon q-points): 2.5 min on 16 vCPUs (AMD EPYC).", "Together these used 4.9 vCPU-hours."]}}